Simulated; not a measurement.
{"film": "Ir", "face": "Ir(111)", "precursor": "Ir(EtCp)(chd)", "co_reactants": ["H2O"], "abbreviations": {"EtCpH": "1-ethylcyclopentadiene, C7H10", "EtCp": "ethylcyclopentadienyl, C7H9", "chd": "1,3-cyclohexadiene, C6H8", "C6H6": "benzene, C6H6"}, "about": "A calculated cycle of thermal atomic layer deposition (ALD), in growth on one face of the film itself, so it says nothing of nucleation on another material. Its values are calculated, and use a measurement only where they say so. The precursor and the process may never have been tried, and volatility wasn't calculated. * marks an adsorbed species, (g) a gas and (s) a solid. Formulas show which atoms are joined, and no multiple bonds.", "caveat": "In rev-vdW-DF2's tests of this slab with Cl, CO and an adatom, a finer k-mesh than the energies' moved an energy of adsorption by up to 0.02 eV (1.0%), a wider cell (where the site was the same) by 0.05 eV (2.3%), and more held layers by 0.06 eV (2.9%), where the percentages are of those energies' mean size.", "series": ["Thermal ALD on Ir(111) with H2O, in which the metal's precursor changes", "Thermal ALD on Ir(111) from Ir(EtCp)(chd), in which the co-reactant changes", "Thermal ALD from Ir(EtCp)(chd) and H2O, in which the film or its face changes"], "conditions": "Ir(EtCp)(chd) at 10 Pa for 2 s, then H2O at 100 Pa for 10 s, each followed by 5 s in vacuum.", "method": {"slab": "The slab was cut from the crystal at rev-vdW-DF2's lattice (a = 3.859 Å), and is 11.1 Å thick, with its lowest 67% of atoms held.", "dft": "Plane-wave PAW DFT in our DFT code. Each adsorbed fragment and each step was calculated alone on a slab about 11 to 14 Å wide. Learned potentials proposed poses and paths, and rev-vdW-DF2 gave the structures and the adsorbates' harmonic vibrations. r²SCAN+rVV10, optB88-vdW and RPBE are single points on those. optB88-vdW is close kin to rev-vdW-DF2, so their agreement shows little. RPBE has no dispersion, and can leave a molecule unbound on those structures, which acts as a false barrier to its landing, so its kinetics means little for bulky precursors.", "network": "The steps were listed by rule: the loss of each ligand, the scissions of small fragments, chosen transfers of H and of ligands, and the ways to volatile products. A step outside that list may be faster. A metal complex or silane that any of our cycles doses is taken only in the pose in which it lands, even where a step makes it on the face. Some have a form that is lower by 0.2 to about 2 eV, so such a step can be far too slow. A larger ligand breaks down only by the one or two routes that a rough search with the learned potential PET-MAD found easiest, and takes H in one order. That choice matters: for one Ru precursor, adding other cycles' carbon fragments cut the growth 7 to 600 times, and the precursor's own deposition thousands of times.", "rates": "Harmonic transition-state theory, on the adsorbates' own modes less a saddle's lowest, with those under 50 cm⁻¹ raised to that, and ideal gases with their full entropy. There's no tunnelling, and equivalent paths count once. Diffusion and a molecule's landing in its adsorbed state are assumed to have no barrier. An atom joins or leaves a solid, with no barrier, as a bare adatom. On a flat face a lone one usually lies well above the solid, so the last ligand may leave more easily at a real step or island. A metal atom can also do so with one of the face's O, as at a kink, and in a further run with one halogen. Either can give etching, which may or may not be real. Where DFT's layers of a compound film's own elements, or of Al or Zn, gather into islands, atoms also pass straight between those and the solids, which can speed etching as well as growth, though a step's values are a lone adatom's. Other atoms first have to leave theirs.", "simulation": "Our own mean-field rate equations, with 15 sites a nm² and nothing fitted to measurements, ran from the clean face for up to 100 cycles. Residues can go on building up for thousands, so even a growth that isn't marked as still changing may later fall, or stop. By-products never return, one with a metal, Si or B but no C or H leaves no faster than its vapour pressure in that functional allows (where it isn't also a reactant, and the calculated solids and 100 Pa of O2 can make it up; RPBE's is often many powers of ten above the others', and can give false etching), and the face keeps its structure. In a cycle, residues stay on top and block the face, and a solid that their chemical potentials favour is only noted. The precursor was also run by itself, on the steps that all its cycles on this face share, and once more with its metal's carbides, nitrides, oxides and phosphides free to grow and one atomic layer of the film within reach. Any carbon of its own can also become graphite, with no barrier, in a third such run, and in no other. In those three its own O, and its N except on a nitride, are crowded as its other fragments are. No other solid has a surface of its own, so the model can miss the growth of an oxide that ends a real window. The cycles ended sooner only where they repeated exactly, or were very slow to integrate. Any others are marked as still changing if their deposit varied by over 5% plus 0.005 atoms a nm² in the last 30, unless they swing. A swing's mean can depend on the time steps. Bare foreign adatoms that are under 1e-20 a site name no solid, unless the face also holds islands of them, or bare carbon chains.", "crowding": "A fragment's binding weakens as in DFT's layers of it, or of one with the same two or more atoms other than H, and steeply beyond the densest, which a small cell can make too sharp for a large ligand. Any other, and NH3, is raised by the layer's spreading pressure times its van der Waals footprint, and if it's volatile by at most its binding. Any attraction in DFT's layers is left out, unless single atoms gather into islands. A gas with a calculated vapour pressure counts as volatile above 1e-4 Pa, a sharp switch that can itself start or stop the growth. Only this cycle's own layers lend their curves, so another cycle on this face may crowd the same fragment differently. A molecule that may lie on top of the layer takes almost no room, so one that evaporates slowly can pile up past a layer. A metal complex's saddle is raised as its reactants are, and any other by the mean of its two sides. There are no hydrogen bonds between unlike species, so NH3 and H2O are hindered too much. In 5678 of our rev-vdW-DF2 calculations of a fragment or a saddle in a layer of another, made after this rule was chosen, the mean rise was 0.52 eV, and 0.80 eV by this rule, whose mean error was 0.50 eV (77% of the rises' mean size). 40% of those layers were of O, CO, Cl or F, and 75% on pure metals. A full layer can jam, since a step's products need their whole size in it, which can give a false lack of growth. Growth can be very sensitive to those sizes: making one residue 7% smaller cut one cycle's a hundredfold, and giving fragments that differ only in H their own sizes, in place of one, moved some onsets by over 200 K, in several functionals alike. The model also assumes that H crowds only H, that bare metal atoms crowd only each other, that a co-reactant's own O, N, halogen, Si, B, Al or Zn species crowd only each other (but for O beside a halide or oxide precursor), and that all the rest crowd each other. In DFT's layers those groups do crowd each other. The assumption stands in for a real layer's defects and for reactions on top of it, so the groups' amounts can add up to more than a real face holds. One further run has a single group. Where a layer was calculated in two cells, and its lone fragment binds more strongly in the wider one than in the narrower, that gain is left out, as is any smaller repulsion."}, "checks_against_measurements": ["This model missed our pass mark against published processes (70% of each outcome right, and temperatures within 50 K, better than guessing their median and 75% in order). So did an earlier version, whose cases guided its changes. It ran at its own doses, on flat faces, and is fitted to no case, but wasn't built blind to any. Growth counted, self-limited or not, at any temperature that the paper tried, unless one foreign solid stayed favoured. The figures are rev-vdW-DF2's. Its new cases are too few for a pass. Of 6 processes that grew the metal, it grew it in 3, but all of those are just old cases with one more dose. In 6 that grew an oxide or a nitride, it grew no metal, but nothing else either. For 7 precursors, its temperatures of decomposition were a mean 219 K from the published ones (42% of the absolute temperature; +162 K with its sign), or 120 K (23%; +40 K) if their carbon can become graphite, against 85 K for guessing their median. Many of the published ones are only upper bounds, and one is disputed. On the old cases, which are no test of the changes, it grew the metal in 19 of the 24 that did (RPBE in 4, and rev-vdW-DF2 in 2 if every adsorbate crowds every other), and wrongly in 3 of the 11 that didn't. It was off by 78 K (16%; +58 K) in 18 lowest reported temperatures of growth, against 47 K for guessing, and by 267 K (50%; +255 K) in 8 of decomposition, or 126 K (24%; +37 K) with graphite, against 86 K. Temperatures outside 50 to 650 °C count as those ends, and without graphite 9 of the 15 precursors didn't decompose below 650 °C. Most of the processes that grew the metal burn the ligands of Ru, Rh or Ir, and none confirms the model's growth from a chloride, or of a silicide or an aluminide.", "Against the tabulated enthalpies of 26 whole reactions of 12 precursors (halides, carbonyls and RuO₄), for each molecule of precursor, the mean absolute error was 1.57 eV (47% of the mean size) in rev-vdW-DF2, 1.59 (47%) in r²SCAN+rVV10, 1.94 (57%) in optB88-vdW and 1.76 (52%) in RPBE. Every one was too far uphill in every method, so the methods' spread doesn't show this error. VASP repeated three of them in all but RPBE, and was a further 0.05 to 0.36 eV uphill (2% to 13% of the error). In rev-vdW-DF2, 93 differences between them of over 0.3 eV (5.1 on average) were 15% off, and 95% had the right sign. So rev-vdW-DF2 missed our pass mark (0.5 eV and 15%). For 3 that burn two precursors' ligands, the mean absolute error was 5.53 eV (8.9% of the mean size) in rev-vdW-DF2, 4.46 (7.1%) in r²SCAN+rVV10, 5.67 (9.1%) in optB88-vdW and 4.88 (7.8%) in RPBE. So rev-vdW-DF2 missed our pass mark (the same).", "Against 15 barriers of small molecules on Ru, Rh, Ir and NiAl, derived from measurements (three are those of functionals that match molecular beams, one of them RPBE), the mean absolute error was 0.41 eV (46% of the mean size) in rev-vdW-DF2, 0.50 (55%) in r²SCAN+rVV10, 0.35 (39%) in optB88-vdW and 0.16 (18%) in RPBE. On average rev-vdW-DF2 put the 7 from the gas 0.56 eV (77%) too low, the 5 splittings on the surface 0.29 eV (31%) too low and the 3 recombinations 0.28 eV (22%) too high. In rev-vdW-DF2, 29 differences between them of over 0.2 eV (0.87 on average) were 58% off, and 86% had the right sign. So rev-vdW-DF2 missed our pass mark (0.2 eV and 25%, with differences under 50% off and 85% right in sign). RPBE met it. Trends between faces are barely tested. No measured case had a halogen, a precursor or a large ligand, or was on Mo or a silicide.", "Against 9 binding energies of H, O and small molecules on Ru, Rh and Ir, derived from measurements, the mean absolute error was 0.33 eV (29% of the mean size) in rev-vdW-DF2, 0.49 (43%) in r²SCAN+rVV10, 0.33 (29%) in optB88-vdW and 0.29 (25%) in RPBE. In rev-vdW-DF2, all of them were too strong. RPBE's error is mostly that of NH₃ and two alkanes, which it binds too weakly or not at all. In rev-vdW-DF2, 7 differences between them of over 0.2 eV (0.61 on average) were 25% off, and 100% had the right sign. So rev-vdW-DF2 missed our pass mark (0.2 eV and 25%, with differences under 50% off and 85% right in sign). Trends between faces are barely tested. No measured case had a halogen, a precursor or a large ligand, or was on Mo or a compound."], "this_network": {"fragments": 83, "steps": {"with a saddle": 107, "with no saddle on their lowest proposed path": 1, "with an estimated top": 4}, "layers": 12}, "how_steps_are_given": "Each functional's list is the reaction energy and the barrier (electronic, in eV), and log10 of the rate constant per second at 200, 300 and 400 °C. All are for the bare face, and count from reactants that lie apart, so crowding changes them. A rate is the constant times each reactant's coverage, and a landing's is for one site at its dose's pressure. The bonds and the prefactor are rev-vdW-DF2's, and the prefactor goes with the electronic barrier at 300 °C. The lists of fastest steps rank only scissions, chosen transfers and desorption, and not additions or most other reverse steps, which may be faster.", "cycle": {"simulation": "rev-vdW-DF2's at 375 °C", "outcome": "self-limited growth", "its last cycle's balance for each Ir atom, to two figures, without traces but with side reactions, which an endless supply of gas can make huge": "Ir(EtCp)(chd)(g) + 23 H2O(g) → Ir(s) + 0.22 C6H6(g) + 12 CO2(g) + 0.12 CO(g) + 31 H2(g)", "route": "One closed route along that cycle's net flows, for one unit of Ir. Others run beside it, so its net reaction needn't be the balance.", "net": {"reaction": "Ir(EtCp)(chd)(g) + 26 H2O(g) → Ir(s) + 13 CO2(g) + 69/2 H2(g)", "electronic energy, and free energy at 200, 300 and 400 °C with each gas at 1 bar, in eV": {"rev-vdW-DF2": [11.59, -5.03, -7.22, -9.5], "r²SCAN+rVV10": [14.32, -2.29, -4.48, -6.77], "optB88-vdW": [10.14, -6.47, -8.66, -10.95], "RPBE": [10.37, -6.24, -8.43, -10.72]}, "agreement": "The functionals agree on the sign at 300 °C, where they differ by up to 4.18 eV, or 58% of its mean size.", "by_other_methods": {"about": "Enthalpy at 298 K, partly from measurement. The gases and the solid's free atoms are in each method, in Gaussians, with rev-vdW-DF2's vibrations. The atoms condense by their elements' measured enthalpies of sublimation (CRC Handbook, 2000), and a compound forms from its elements in rev-vdW-DF2. It has no spin–orbit coupling, whose lowering of a heavy atom would put deposition further downhill. No rate or simulation uses it. Against the tabulated enthalpies of 12 reductions of gaseous halides and oxides by H₂, the mean absolute error was 0.46 eV (20% of the mean size) in ωB97M-V, 0.55 (23%) in ωB97M(2) and 0.35 (15%) in CCSD(T). So ωB97M-V missed our pass mark (0.5 eV and 15%). On the 26 reactions by which the slabs' methods were checked, the mean absolute error was 0.72 eV (21% of the mean size) in ωB97M-V, 0.85 (25%) in ωB97M(2) and 0.32 (9.4%) in CCSD(T). On the 3 that burn ligands, the mean absolute error was 1.68 eV (2.7% of the mean size) in ωB97M-V, 1.68 (2.7%) in ωB97M(2) and 0.32 (2.1%) in CCSD(T) (on the 1 that gave a value). No scored case had Rh or Ir.", "enthalpy_at_25_°C_eV": {"CCSD(T)": 11.09, "ωB97M-V": 10.92, "ωB97M(2)": 10.73}}}, "doses": [{"dose": "Ir(EtCp)(chd)", "sum": "Ir(EtCp)(chd)(g) → Ir(s) + CCHCHC(C)CHC* + CCHCHCHC* + 11/2 H2(g) + C*", "steps": [{"step": "Ir(EtCp)(chd)(g) → Ir(EtCp)(chd)*", "rev-vdW-DF2": [-1.29, 0.0, 3.6, 3.6, 3.5], "r²SCAN+rVV10": [-1.71, 0.0, 3.6, 3.6, 3.5], "optB88-vdW": [-1.39, 0.0, 3.6, 3.6, 3.5], "RPBE": [0.55, 0.55, -7.9, -6.9, -6.1]}, {"step": "Ir(EtCp)(chd)* → Ir(chd)* + (EtCp)*", "note": "Its top is the highest of several saddles.", "rev-vdW-DF2": [-2.9, 0.42, 9.3, 9.9, 10.4], "r²SCAN+rVV10": [-3.12, 0.38, 9.8, 10.3, 10.7], "optB88-vdW": [-2.75, 0.55, 8.0, 8.8, 9.4], "RPBE": [-2.21, 1.06, 2.5, 4.3, 5.6], "bonds_at_the_saddle": "Ir–C 2.13 Å", "log10_prefactor": 13.6}, {"step": "Ir(chd)* → Ir(cyclo[CH2CHCHCHCHCH])* + H*", "rev-vdW-DF2": [-0.08, 0.57, 8.1, 8.8, 9.4], "r²SCAN+rVV10": [-0.14, 0.59, 7.8, 8.7, 9.2], "optB88-vdW": [-0.04, 0.58, 8.0, 8.8, 9.3], "RPBE": [0.04, 0.87, 4.9, 6.2, 7.2], "bonds_at_the_saddle": "C–H 1.53 Å", "log10_prefactor": 13.9}, {"step": "(EtCp)* → cyclo[C(CHCH3)CHCHCHCH]* + H*", "rev-vdW-DF2": [-0.56, 0.42, 9.7, 10.3, 10.8], "r²SCAN+rVV10": [-0.69, 0.35, 10.5, 10.9, 11.3], "optB88-vdW": [-0.5, 0.51, 8.7, 9.5, 10.0], "RPBE": [-0.36, 0.56, 8.2, 9.0, 9.7], "bonds_at_the_saddle": "C–H 1.39 Å", "log10_prefactor": 14.0}, {"step": "Ir(cyclo[CH2CHCHCHCHCH])* → Ir* + cyclo[CH2CHCHCHCHCH]*", "rev-vdW-DF2": [0.1, 0.68, 4.5, 5.6, 6.4], "r²SCAN+rVV10": [0.0, 0.62, 5.2, 6.2, 6.9], "optB88-vdW": [0.19, 0.78, 3.5, 4.8, 5.7], "RPBE": [0.91, 1.55, -4.7, -2.0, -0.1], "bonds_at_the_saddle": "Ir–C 2.31 Å", "log10_prefactor": 11.6}, {"step": "cyclo[C(CHCH3)CHCHCHCH]* → cyclo[C(CHCH2)CHCHCHCH]* + H*", "rev-vdW-DF2": [-0.11, 0.69, 6.5, 7.6, 8.4], "r²SCAN+rVV10": [-0.17, 0.67, 6.8, 7.9, 8.6], "optB88-vdW": [-0.03, 0.81, 5.4, 6.7, 7.6], "RPBE": [0.09, 0.87, 4.6, 6.1, 7.1], "bonds_at_the_saddle": "C–H 1.48 Å", "log10_prefactor": 13.7}, {"step": "cyclo[C(CHCH2)CHCHCHCH]* → cyclo[C(CHCH)CHCHCHCH]* + H*", "rev-vdW-DF2": [0.07, 0.71, 6.8, 8.0, 8.8], "r²SCAN+rVV10": [-0.05, 0.63, 7.7, 8.7, 9.4], "optB88-vdW": [0.15, 0.82, 5.6, 7.0, 7.9], "RPBE": [0.12, 0.77, 6.1, 7.4, 8.3], "bonds_at_the_saddle": "C–H 1.47 Å", "log10_prefactor": 14.2}, {"step": "cyclo[C(CHCH)CHCHCHCH]* → cyclo[C(CHC)CHCHCHCH]* + H*", "rev-vdW-DF2": [0.06, 0.56, 8.6, 9.4, 10.0], "r²SCAN+rVV10": [0.03, 0.53, 8.9, 9.7, 10.3], "optB88-vdW": [0.1, 0.62, 8.0, 8.9, 9.6], "RPBE": [0.09, 0.58, 8.3, 9.2, 9.8], "bonds_at_the_saddle": "C–H 1.54 Å", "log10_prefactor": 14.3}, {"step": "cyclo[C(CHC)CHCHCHCH]* → cyclo[C(CHC)CCHCHCH]* + H*", "rev-vdW-DF2": [0.53, 1.11, 2.8, 4.6, 5.9], "r²SCAN+rVV10": [0.48, 1.11, 2.7, 4.6, 5.9], "optB88-vdW": [0.61, 1.22, 1.5, 3.6, 5.0], "RPBE": [0.58, 1.19, 1.9, 3.9, 5.3], "bonds_at_the_saddle": "C–H 1.56 Å", "log10_prefactor": 14.3}, {"step": "cyclo[CH2CHCHCHCHCH]* → C6H6* + H*", "rev-vdW-DF2": [-0.47, 0.44, 9.3, 9.9, 10.4], "r²SCAN+rVV10": [-0.54, 0.41, 9.6, 10.2, 10.6], "optB88-vdW": [-0.41, 0.54, 8.2, 9.0, 9.6], "RPBE": [-0.35, 0.55, 8.1, 9.0, 9.6], "bonds_at_the_saddle": "C–H 1.50 Å", "log10_prefactor": 13.8}, {"step": "cyclo[C(CHC)CCHCHCH]* → cyclo[C(CHC)CCCHCH]* + H*", "rev-vdW-DF2": [0.47, 1.09, 3.6, 5.5, 6.9], "r²SCAN+rVV10": [0.55, 1.16, 3.0, 5.0, 6.4], "optB88-vdW": [0.32, 1.01, 4.5, 6.3, 7.5], "RPBE": [0.08, 0.84, 6.3, 7.8, 8.8], "bonds_at_the_saddle": "C–H 1.49 Å", "log10_prefactor": 15.2}, {"step": "C6H6* → cyclo[CCHCHCHCHCH]* + H*", "rev-vdW-DF2": [0.56, 1.2, 2.2, 4.2, 5.7], "r²SCAN+rVV10": [0.47, 1.16, 2.6, 4.5, 5.9], "optB88-vdW": [0.62, 1.29, 1.2, 3.4, 4.9], "RPBE": [0.6, 1.26, 1.6, 3.7, 5.2], "bonds_at_the_saddle": "C–H 1.58 Å", "log10_prefactor": 14.7}, {"step": "cyclo[C(CHC)CCCHCH]* → CCHCHC(C)CHC*", "note": "Its top is the highest of several saddles.", "rev-vdW-DF2": [-0.96, 0.18, 11.5, 11.8, 12.0], "r²SCAN+rVV10": [-1.16, 0.16, 11.7, 11.9, 12.1], "optB88-vdW": [-0.8, 0.26, 10.6, 11.0, 11.3], "RPBE": [-0.69, 0.26, 10.6, 11.0, 11.3], "bonds_at_the_saddle": "C–C 1.81 Å", "log10_prefactor": 13.3}, {"step": "cyclo[CCHCHCHCHCH]* → cyclo[CCCHCHCHCH]* + H*", "rev-vdW-DF2": [0.26, 1.01, 3.8, 5.6, 6.9], "r²SCAN+rVV10": [0.37, 1.17, 2.1, 4.2, 5.7], "optB88-vdW": [0.09, 0.84, 5.6, 7.1, 8.1], "RPBE": [-0.25, 0.51, 9.1, 10.0, 10.7], "bonds_at_the_saddle": "C–H 1.23 Å", "log10_prefactor": 14.5}, {"step": "cyclo[CCCHCHCHCH]* → CCHCHCHCHC*", "rev-vdW-DF2": [-0.6, 1.0, 3.3, 5.1, 6.3], "r²SCAN+rVV10": [-0.85, 1.04, 2.9, 4.7, 6.0], "optB88-vdW": [-0.36, 1.08, 2.5, 4.4, 5.7], "RPBE": [-0.09, 1.03, 3.0, 4.8, 6.1], "bonds_at_the_saddle": "C–C 1.85 Å", "log10_prefactor": 13.9}, {"step": "CCHCHCHCHC* → CCHCHCHCC* + H*", "rev-vdW-DF2": [0.47, 1.58, -1.3, 1.4, 3.4], "r²SCAN+rVV10": [0.55, 1.74, -3.0, 0.0, 2.2], "optB88-vdW": [0.34, 1.5, -0.5, 2.1, 4.0], "RPBE": [0.12, 1.29, 1.7, 4.0, 5.5], "bonds_at_the_saddle": "C–H 1.41 Å", "log10_prefactor": 15.3}, {"step": "CCHCHCHCC* → CCHCHCHC* + C*", "rev-vdW-DF2": [-0.56, 0.9, 4.0, 5.6, 6.7], "r²SCAN+rVV10": [-0.75, 0.92, 3.8, 5.4, 6.6], "optB88-vdW": [-0.4, 1.0, 3.0, 4.8, 6.0], "RPBE": [-0.23, 1.04, 2.5, 4.4, 5.7], "bonds_at_the_saddle": "C–C 1.92 Å", "log10_prefactor": 13.5}, {"step": "2 H* → H2*", "times": "11/2", "rev-vdW-DF2": [0.96, 1.01, 4.0, 6.0, 7.3], "r²SCAN+rVV10": [1.18, 1.19, 2.2, 4.4, 6.0], "optB88-vdW": [0.88, 0.95, 4.7, 6.5, 7.8], "RPBE": [0.77, 0.93, 4.9, 6.7, 7.9], "bonds_at_the_saddle": "H–H 0.76 Å", "log10_prefactor": 14.9}, {"step": "H2* → H2(g)", "times": "11/2", "rev-vdW-DF2": [0.05, 0.05, 11.1, 11.0, 11.0], "r²SCAN+rVV10": [0.06, 0.06, 11.0, 10.9, 10.9], "optB88-vdW": [0.06, 0.06, 11.0, 10.9, 10.9], "RPBE": [-0.02, 0.0, 11.8, 11.6, 11.5], "log10_prefactor": 11.4}, {"step": "Ir* → Ir(s)", "reaction_energy_eV": {"rev-vdW-DF2": -1.83, "r²SCAN+rVV10": -1.93, "optB88-vdW": -1.73, "RPBE": -1.72}}]}, {"dose": "H2O", "sum": "CCHCHC(C)CHC* + CCHCHCHC* + 26 H2O(g) + C* → 13 CO2(g) + 29 H2(g)", "steps": [{"step": "CCHCHC(C)CHC* → CCHCHCCHC* + C*", "rev-vdW-DF2": [0.07, 1.46, -2.2, 0.4, 2.3], "r²SCAN+rVV10": [-0.01, 1.42, -1.8, 0.8, 2.6], "optB88-vdW": [0.04, 1.51, -2.7, 0.1, 2.0], "RPBE": [0.05, 1.61, -3.8, -0.9, 1.2], "bonds_at_the_saddle": "C–C 2.71 Å", "log10_prefactor": 13.3}, {"step": "CCHCHCCHC* → CHCCHCHC* + C*", "rev-vdW-DF2": [0.17, 1.29, -0.2, 2.1, 3.8], "r²SCAN+rVV10": [0.1, 1.31, -0.5, 1.9, 3.6], "optB88-vdW": [0.2, 1.27, -0.1, 2.2, 3.9], "RPBE": [0.21, 1.31, -0.4, 1.9, 3.6], "bonds_at_the_saddle": "C–C 2.23 Å", "log10_prefactor": 13.4}, {"step": "CCHCHCHC* → CHCHCHC* + C*", "rev-vdW-DF2": [0.59, 1.66, -4.9, -1.9, 0.2], "r²SCAN+rVV10": [0.45, 1.64, -4.8, -1.8, 0.3], "optB88-vdW": [0.71, 1.67, -5.1, -2.1, 0.1], "RPBE": [0.73, 1.72, -5.6, -2.5, -0.3], "bonds_at_the_saddle": "C–C 2.58 Å", "log10_prefactor": 12.6}, {"step": "CHCCHCHC* → CCHCHC* + CH*", "note": "Its lowest proposed path had no saddle. Any further barrier is the height of a pose on that path over the lowest one.", "rev-vdW-DF2": [-0.46, 3.3, 4.9, 6.1], "r²SCAN+rVV10": [-0.66, 0.95, 3.2, 4.9, 6.1], "optB88-vdW": [-0.28, 0.99, 2.8, 4.5, 5.8], "RPBE": [-0.27, 0.98, 2.9, 4.6, 5.8], "log10_prefactor": 13.2}, {"step": "CHCHCHC* → CCHCHC* + H*", "rev-vdW-DF2": [-0.28, 0.32, 11.0, 11.4, 11.7], "r²SCAN+rVV10": [-0.36, 0.27, 11.6, 11.9, 12.1], "optB88-vdW": [-0.21, 0.43, 9.9, 10.5, 11.0], "RPBE": [-0.22, 0.39, 10.3, 10.8, 11.2], "bonds_at_the_saddle": "C–H 1.46 Å", "log10_prefactor": 14.3}, {"step": "CCHCHC* → CHCHC* + C*", "times": "2", "rev-vdW-DF2": [0.53, 1.65, -3.9, -0.9, 1.2], "r²SCAN+rVV10": [0.42, 1.69, -4.3, -1.3, 0.9], "optB88-vdW": [0.54, 1.65, -4.0, -0.9, 1.2], "RPBE": [0.57, 1.69, -4.3, -1.2, 0.9], "bonds_at_the_saddle": "C–C 2.13 Å", "log10_prefactor": 13.6}, {"step": "CHCHC* → CHC* + CH*", "times": "2", "rev-vdW-DF2": [0.0, 1.27, 0.6, 2.9, 4.5], "r²SCAN+rVV10": [-0.08, 1.32, 0.2, 2.5, 4.1], "optB88-vdW": [0.05, 1.3, 0.4, 2.7, 4.3], "RPBE": [0.01, 1.29, 0.5, 2.8, 4.4], "bonds_at_the_saddle": "C–C 2.00 Å", "log10_prefactor": 14.1}, {"step": "H2O(g) → H2O*", "times": "26", "rev-vdW-DF2": [-0.53, 0.0, 5.3, 5.2, 5.2], "r²SCAN+rVV10": [-0.7, 0.0, 5.3, 5.2, 5.2], "optB88-vdW": [-0.52, 0.0, 5.3, 5.2, 5.2], "RPBE": [-0.08, 0.0, 3.5, 3.5, 3.6]}, {"step": "CHC* → CH* + C*", "times": "2", "rev-vdW-DF2": [-0.72, 0.72, 5.1, 6.4, 7.3], "r²SCAN+rVV10": [-0.79, 0.73, 5.1, 6.4, 7.3], "optB88-vdW": [-0.68, 0.74, 5.0, 6.3, 7.2], "RPBE": [-0.65, 0.76, 4.8, 6.1, 7.1], "bonds_at_the_saddle": "C–C 2.29 Å", "log10_prefactor": 12.8}, {"step": "H2O* → OH* + H*", "times": "26", "rev-vdW-DF2": [0.23, 0.79, 5.2, 6.3, 7.1], "r²SCAN+rVV10": [0.18, 0.86, 4.5, 5.7, 6.6], "optB88-vdW": [0.23, 0.81, 5.0, 6.2, 7.0], "RPBE": [0.38, 0.87, 4.4, 5.7, 6.6], "bonds_at_the_saddle": "O–H 1.48 Å", "log10_prefactor": 13.3}, {"step": "CH* → C* + H*", "times": "5", "rev-vdW-DF2": [0.47, 1.1, 2.6, 4.5, 5.8], "r²SCAN+rVV10": [0.37, 1.05, 3.2, 4.9, 6.2], "optB88-vdW": [0.5, 1.17, 1.9, 3.9, 5.3], "RPBE": [0.54, 1.17, 1.9, 3.9, 5.3], "bonds_at_the_saddle": "C–H 1.53 Å", "log10_prefactor": 14.2}, {"step": "OH* + C* → COH*", "times": "13", "rev-vdW-DF2": [-0.81, 0.9, 3.6, 5.3, 6.5], "r²SCAN+rVV10": [-0.68, 1.03, 2.3, 4.2, 5.5], "optB88-vdW": [-0.81, 0.89, 3.7, 5.4, 6.6], "RPBE": [-1.01, 0.8, 4.7, 6.2, 7.2], "bonds_at_the_saddle": "C–O 2.12 Å", "log10_prefactor": 13.2}, {"step": "COH* → CO* + H*", "times": "13", "rev-vdW-DF2": [-0.7, 1.08, 2.9, 4.6, 5.8], "r²SCAN+rVV10": [-0.79, 1.15, 2.1, 4.0, 5.3], "optB88-vdW": [-0.8, 1.11, 2.5, 4.3, 5.6], "RPBE": [-0.86, 1.13, 2.3, 4.1, 5.4], "bonds_at_the_saddle": "O–H 1.33 Å", "log10_prefactor": 14.1}, {"step": "OH* → H* + O*", "times": "13", "rev-vdW-DF2": [-0.26, 0.92, 4.7, 6.2, 7.2], "r²SCAN+rVV10": [-0.29, 1.03, 3.5, 5.2, 6.4], "optB88-vdW": [-0.25, 0.96, 4.4, 5.9, 7.0], "RPBE": [-0.2, 0.97, 4.2, 5.8, 6.8], "bonds_at_the_saddle": "O–H 1.43 Å", "log10_prefactor": 14.3}, {"step": "CO* + O* → CO2*", "times": "13", "rev-vdW-DF2": [0.8, 1.28, -0.9, 1.5, 3.2], "r²SCAN+rVV10": [0.99, 1.42, -2.3, 0.4, 2.2], "optB88-vdW": [0.75, 1.3, -1.0, 1.4, 3.0], "RPBE": [0.36, 1.35, -1.5, 1.0, 2.7], "bonds_at_the_saddle": "O–C 1.76 Å", "log10_prefactor": 12.8}, {"step": "CO2* → CO2(g)", "times": "13", "rev-vdW-DF2": [0.17, 0.17, 12.3, 12.5, 12.6], "r²SCAN+rVV10": [0.26, 0.26, 11.4, 11.7, 11.9], "optB88-vdW": [0.22, 0.22, 11.8, 12.0, 12.2], "RPBE": [-0.1, 0.0, 13.0, 13.1, 13.1], "log10_prefactor": 14.0}, {"step": "2 H* → H2*", "times": "29", "values": "as above"}, {"step": "H2* → H2(g)", "times": "29", "values": "as above"}]}]}, "competing_reactions": {"fastest_steps_of_each_reactant_and_ligand": {"Ir(EtCp)(chd)*": [{"step": "Ir(EtCp)(chd)* → Ir(chd)* + (EtCp)*", "values": "as above"}, {"step": "Ir(EtCp)(chd)* → Ir(cyclo[CH2CHCHCHCHCH])(EtCp)* + H*", "rev-vdW-DF2": [-2.67, 0.52, 8.6, 9.6, 10.2], "r²SCAN+rVV10": [-2.94, 0.67, 7.0, 8.2, 9.1], "optB88-vdW": [-2.51, 0.51, 8.7, 9.6, 10.2], "RPBE": [-1.53, 0.06, 13.0, 13.1, 13.1], "bonds_at_the_saddle": "C–H 1.61 Å", "log10_prefactor": 14.1}, {"step": "Ir(EtCp)(chd)* → Ir(cyclo[C(CHCH3)CHCHCHCH])(chd)* + H*", "rev-vdW-DF2": [-2.99, 0.61, 8.1, 9.1, 9.9], "r²SCAN+rVV10": [-3.33, 0.62, 7.9, 9.0, 9.8], "optB88-vdW": [-2.77, 0.73, 6.8, 8.0, 9.0], "RPBE": [-1.42, 0.77, 6.4, 7.7, 8.7], "bonds_at_the_saddle": "C–H 1.44 Å", "log10_prefactor": 14.5}, {"step": "Ir(EtCp)(chd)* → Ir(EtCp)(chd)(g)", "rev-vdW-DF2": [1.29, 1.29, 5.0, 7.3, 9.0], "r²SCAN+rVV10": [1.71, 1.71, 0.5, 3.6, 5.8], "optB88-vdW": [1.39, 1.39, 3.9, 6.4, 8.2], "RPBE": [-0.55, 0.0, 13.0, 13.1, 13.1], "log10_prefactor": 18.7}], "H2O*": [{"step": "H2O* → H2O(g)", "rev-vdW-DF2": [0.53, 0.53, 10.0, 10.8, 11.3], "r²SCAN+rVV10": [0.7, 0.7, 8.2, 9.3, 10.1], "optB88-vdW": [0.52, 0.52, 10.1, 10.9, 11.4], "RPBE": [0.08, 0.08, 13.0, 13.1, 13.1], "log10_prefactor": 15.5}, {"step": "H2O* + O* → 2 OH*", "rev-vdW-DF2": [0.49, 0.49, 6.8, 7.7, 8.4], "r²SCAN+rVV10": [0.47, 0.47, 7.0, 7.9, 8.5], "optB88-vdW": [0.48, 0.48, 6.8, 7.8, 8.4], "RPBE": [0.58, 0.58, 5.8, 6.9, 7.7], "bonds_at_the_saddle": "O–H 1.23 Å, H–O 1.20 Å", "log10_prefactor": 12.0}, {"step": "H2O* → OH* + H*", "values": "as above"}], "(EtCp)*": [{"step": "(EtCp)* → cyclo[C(CHCH3)CHCHCHCH]* + H*", "values": "as above"}], "chd*": [{"step": "chd* → cyclo[CH2CHCHCHCHCH]* + H*", "rev-vdW-DF2": [-0.48, 0.44, 9.2, 9.8, 10.3], "r²SCAN+rVV10": [-0.6, 0.4, 9.6, 10.2, 10.6], "optB88-vdW": [-0.42, 0.53, 8.2, 9.0, 9.6], "RPBE": [-0.35, 0.56, 7.9, 8.8, 9.4], "bonds_at_the_saddle": "C–H 1.48 Å", "log10_prefactor": 13.7}, {"step": "chd* → chd(g)", "rev-vdW-DF2": [2.53, 2.53, -7.9, -3.2, 0.0], "r²SCAN+rVV10": [2.96, 2.96, -12.5, -7.0, -3.3], "optB88-vdW": [2.38, 2.38, -6.3, -1.9, 1.1], "RPBE": [0.81, 0.81, 10.5, 11.9, 12.9], "log10_prefactor": 19.0}]}, "the_precursor_alone": {"about": "One dose and purge of the precursor on the clean face at 400 °C, in rev-vdW-DF2's simulation.", "gases_given_off_less_taken_up_per_nm2": {"H2(g)": 7.2, "Ir(EtCp)(chd)(g)": -1.4, "C6H6(g)": 0.3}, "left_on_each_nm2": {"CCHCHC(C)CHC*": 1.3, "CCHCHCHC*": 1.1, "CCHCHC*": 0.45, "C*": 0.38}, "one_of_its_routes": "Ir(EtCp)(chd)(g) → Ir(s) + C6H6(g) + CCHCHC(C)CHC* + 4 H2(g)", "steps": [{"step": "Ir(EtCp)(chd)(g) → Ir(EtCp)(chd)*", "values": "as above"}, {"step": "Ir(EtCp)(chd)* → Ir(chd)* + (EtCp)*", "values": "as above"}, {"step": "Ir(chd)* → Ir(cyclo[CH2CHCHCHCHCH])* + H*", "values": "as above"}, {"step": "(EtCp)* → cyclo[C(CHCH3)CHCHCHCH]* + H*", "values": "as above"}, {"step": "Ir(cyclo[CH2CHCHCHCHCH])* → Ir* + cyclo[CH2CHCHCHCHCH]*", "values": "as above"}, {"step": "cyclo[C(CHCH3)CHCHCHCH]* → cyclo[C(CHCH2)CHCHCHCH]* + H*", "values": "as above"}, {"step": "cyclo[C(CHCH2)CHCHCHCH]* → cyclo[C(CHCH)CHCHCHCH]* + H*", "values": "as above"}, {"step": "cyclo[C(CHCH)CHCHCHCH]* → cyclo[C(CHC)CHCHCHCH]* + H*", "values": "as above"}, {"step": "cyclo[C(CHC)CHCHCHCH]* → cyclo[C(CHC)CCHCHCH]* + H*", "values": "as above"}, {"step": "cyclo[CH2CHCHCHCHCH]* → C6H6* + H*", "values": "as above"}, {"step": "cyclo[C(CHC)CCHCHCH]* → cyclo[C(CHC)CCCHCH]* + H*", "values": "as above"}, {"step": "cyclo[C(CHC)CCCHCH]* → CCHCHC(C)CHC*", "values": "as above"}, {"step": "C6H6* → C6H6(g)", "rev-vdW-DF2": [2.29, 2.29, -6.0, -1.8, 1.1], "r²SCAN+rVV10": [2.73, 2.73, -10.8, -5.8, -2.3], "optB88-vdW": [2.04, 2.04, -3.4, 0.3, 2.9], "RPBE": [0.5, 0.5, 13.0, 13.1, 13.1], "log10_prefactor": 18.3}, {"step": "2 H* → H2*", "times": "4", "values": "as above"}, {"step": "H2* → H2(g)", "times": "4", "values": "as above"}, {"step": "Ir* → Ir(s)", "values": "as above"}]}, "by_thermodynamics": {"about": "Each reactant's most favourable overall reaction by itself or with the film, whatever its rate, among the calculated solids and this network's gases, by rev-vdW-DF2's free energy at 300 °C.", "Ir(EtCp)(chd)": {"reaction": "Ir(EtCp)(chd)(g) → Ir(s) + 35/4 C(s) + 17/4 CH4(g)", "electronic energy, and free energy at 200, 300 and 400 °C with each gas at 1 bar, in eV": {"rev-vdW-DF2": [-5.58, -7.75, -8.15, -8.54], "r²SCAN+rVV10": [-5.75, -7.93, -8.33, -8.71], "optB88-vdW": [-5.77, -7.94, -8.34, -8.73], "RPBE": [-4.66, -6.84, -7.24, -7.62]}, "agreement": "The functionals agree on the sign at 300 °C, where they differ by up to 1.10 eV, or 14% of its mean size."}, "H2O": "none"}, "decomposition_in_the_gas": {"method": "Single points in Gaussian bases in our DFT code, on PBE0-D3(BJ) structures, for the single steps that a search with the learned potential OrbMol-v2 found likeliest. Saddles have transition-state theory's rates, and bonds that break without one a ceiling, from rejoining at every collision. The rates are for 10 Pa of the vapour in 100 Pa of N2, and are forward ones alone, so less is lost where the products rejoin. Surfaces, chains and routes of several steps aren't counted, and can be far faster. Against 5 measured rates of silanes' and aluminium alkyls' eliminations at high pressure, the rates were off by a mean factor of 18.1 in ωB97M-V, 19.8 in PBE0-D3(BJ) and 86.0 in r²SCAN-D4. As free-energy barriers, in ωB97M-V, 8 differences between them of over 0.2 eV (0.68 on average) were 29% off, and 100% had the right sign. So ωB97M-V missed our pass mark (tenfold, with differences under 50% off and 85% right in sign). No transition metal's rate was checked, nor the slowing at low pressure. These rates aren't in the simulation.", "Ir(EtCp)(chd)": {"fastest_at_400_°C": "Ir(EtCp)(chd) → Ir(cyclo[C(CH2)CHCHCHCH])(chd) + CH3", "doubts": ["A cyclic diene can pass its hydrogens to the metal and on to another ligand, or lose them as H2, in several steps, which the total lacks."], "log10 of a ceiling on the calculated channels' forward rate per second at 200, 300 and 400 °C": {"ωB97M-V": [-18.8, -12.1, -7.4], "PBE0-D3(BJ)": [-17.1, -10.7, -6.2], "r²SCAN-D4": [-13.6, -7.8, -3.8], "ωB97M(2)": [-19.1, -12.3, -7.6], "CCSD(T)": [-18.1, -11.6, -7.0]}}, "H2O": {"fastest_at_400_°C": "H2O → OH + H", "log10 of a ceiling on the calculated channels' forward rate per second at 200, 300 and 400 °C": {"ωB97M-V": [-45.4, -36.0, -29.4], "PBE0-D3(BJ)": [-44.1, -35.0, -28.5], "r²SCAN-D4": [-44.1, -34.9, -28.5], "ωB97M(2)": [-45.7, -36.3, -29.6], "CCSD(T)": [-45.7, -36.3, -29.6]}}}}, "simulated_growth": {"about": "Simulated every 25 °C. Growth is the metal's atoms a nm² in the last cycle, and counts from 0.15. It's unlimited, as in chemical vapour deposition, if it's over 30 or if a dose of the precursor by itself still deposits over a quarter as much after 200 to 1,900 s of it, on the shared steps, which lack any traps or routes that this cycle's add. That deposit may then still be changing, by tenfold or more. What one reactant deposits otherwise is named at about that share, and etching is a net loss of the metal. Such rates assume an endless supply of gas. Self-limited growth needn't be saturated, since the cycle may clear the residues that stop a reactant by itself. A window is where growth is self-limited, the metal's share of the deposit is within 9 at.% of the film's, the precursor doesn't go on depositing with its residues, and no foreign solid is named. One is named only if it's favoured at the end of every dose (in unlimited growth, of the precursor's), among the elements and the incomplete set of compounds, nearly all binary, that were calculated. The face also has to hold over one atom a nm² of each of its foreign elements, even if only in whole ligands, so a solid may be favoured within a window too. Of several, the one that gains most for each of its atoms is named, though another may be more stable. All four functionals put every checked deposition from a halide, a carbonyl or RuO4 too far uphill, by about half of its enthalpy's mean size, so a lack of growth, or etching, may be false even where they agree.", "doubt": "The precursor's carbon has no sink in the model's main runs, so any that stays shuts the face, and limits the growth by assumption. A lack of deposition by the precursor alone, or a window's upper end, is therefore no sign that it's stable. In the other limit, if its carbon can also become graphite with no barrier, which may be too easy, the precursor alone first goes on depositing at 350 °C in rev-vdW-DF2. Only bare C atoms and chains become graphite, so any other fragments can jam the face, and delay that by over 100 K. Whether rev-vdW-DF2 has a window rests on which adsorbates are assumed to crowd each other.", "rev-vdW-DF2": {"outcomes": {"50 °C": "no growth of Ir", "75 to 300 °C": "no growth of Ir, with solid C favoured", "325 °C": "self-limited growth, with solid C favoured", "350 to 650 °C": "self-limited growth"}, "°C": [100, 150, 200, 250, 300, 350, 400], "Ir in a cycle": [0, 0, 0, 0, 0.1, 1.4, 1.6], "Ir from the precursor alone, with no sink for its carbon": [0, 0, 0, 0, 0, 0, 0], "Ir from the precursor alone, if its residues can form solids, and its carbon graphite, with no barrier": [0, 0, 0, 0, 0, 0.45, 3.6], "earlier_cycles_that_did_grow_where_the_last_doesn't,_if_ten_or_more": {"300 °C": 15}, "C left in broken ligands by its first dose": [16, 17, 17, 16, 17, 17, 17], "at_300_°C_where_the_cycles_give_no_growth": {"left_on_each_nm2": {"O*": 5.6, "CCHCHCHC*": 3.1, "CCHCHC*": 0.63, "C*": 0.1}, "most_limiting_step": "CCHCHCHC* → CHCHCHC* + C*, in the dose and purge of H2O. Its barrier on the bare face is 1.66 eV. Made ten times faster both ways, it raises the growth a few cycles later from 0.1 to 0.3, the most of 44 tried that pile up no residue. Over the last 20 of 200 more cycles the mean growth is 0.34 with that haste, and 0.1 without."}}, "r²SCAN+rVV10": {"outcomes": {"50 to 75 °C": "no growth of Ir", "100 to 275 °C": "no growth of Ir, with solid C favoured", "300 °C": "no growth of Ir", "325 to 650 °C": "self-limited growth"}, "°C": [100, 150, 200, 250, 300, 350, 400], "Ir in a cycle": [0, 0, 0, 0, 0.11, 1.4, 1.6], "Ir from the precursor alone, with no sink for its carbon": [0, 0, 0, 0, 0, 0, 0], "Ir from the precursor alone, if its residues can form solids, and its carbon graphite, with no barrier": [0, 0, 0, 0, 0, 0, 2.2], "earlier_cycles_that_did_grow_where_the_last_doesn't,_if_ten_or_more": {"300 °C": 13}, "C left in broken ligands by its first dose": [17, 17, 18, 17, 17, 18, 18], "at_300_°C_where_the_cycles_give_no_growth": {"left_on_each_nm2": {"O*": 6.8, "CCHCHCHC*": 2.4, "CCHCHC*": 1.3, "C*": 0.15}, "most_limiting_step": "CCHCHCHC* → CHCHCHC* + C*, in the dose and purge of H2O. Its barrier on the bare face is 1.64 eV. Made ten times faster both ways, it raises the growth a few cycles later from 0.11 to 0.25, the most of 38 tried that pile up no residue. Over the last 20 of 200 more cycles the mean growth is 0.29 with that haste, and 0.11 without."}}, "optB88-vdW": {"outcomes": {"50 to 275 °C": "no growth of Ir, with solid C favoured", "300 to 325 °C": "self-limited growth, with solid C favoured", "350 to 650 °C": "self-limited growth"}, "°C": [100, 150, 200, 250, 300, 350, 400], "Ir in a cycle": [0, 0, 0, 0, 0.31, 1.8, 2.0], "Ir from the precursor alone, with no sink for its carbon": [0.018, 0, 0, 0, 0, 0, 0], "Ir from the precursor alone, if its residues can form solids, and its carbon graphite, with no barrier": [0.018, 0, 0, 0, 0, 0.87, 4.6], "C left in broken ligands by its first dose": [10, 15, 17, 17, 18, 18, 18], "at_275_°C_where_the_cycles_give_no_growth": {"left_on_each_nm2": {"O*": 6.0, "CCHCHC*": 3.3, "CCHCHCHC*": 0.54, "CCHCHC(C)CHC*": 0.14}, "most_limiting_step": "CCHCHC* → CHCHC* + C*, in the dose and purge of H2O. Its barrier on the bare face is 1.65 eV. Made ten times faster both ways, it raises the growth a few cycles later from 0.083 to 0.15, the most of 36 tried that pile up no residue. Over the last 20 of 200 more cycles the mean growth is 0.14 with that haste, and 0.081 without."}}, "RPBE": {"outcomes": {"50 to 650 °C": "no growth of Ir"}, "°C": [100, 150, 200, 250, 300, 350, 400], "Ir in a cycle": [0, 0, 0, 0, 0, 0, 0], "Ir from the precursor alone, with no sink for its carbon": [0, 0, 0, 0, 0, 0, 0], "Ir from the precursor alone, if its residues can form solids, and its carbon graphite, with no barrier": [0, 0, 0, 0, 0, 0, 0], "C left in broken ligands by its first dose": [0, 0, 0, 0, 0, 0, 0], "at_400_°C_where_the_cycles_give_no_growth": {"left_on_each_nm2": {"O*": 3.9}, "most_limiting_step": "Ir(EtCp)(chd)* → Ir(cyclo[CH2CHCHCHCHCH])(EtCp)* + H*, in the dose and purge of Ir(EtCp)(chd). Its barrier on the bare face is 0.06 eV. Made ten times faster both ways, it raises the growth a few cycles later from 1.3e-05 to 2.3e-05, the most of 32 tried that pile up no residue. Over the last 20 of 200 more cycles the mean growth is 2.3e-05 with that haste, and 1.3e-05 without."}}, "rev-vdW-DF2, if every adsorbate crowds every other": {"50 to 75 °C": "no growth of Ir", "100 to 350 °C": "no growth of Ir, with solid C favoured", "375 to 400 °C": "self-limited growth, with solid C favoured", "425 to 650 °C": "self-limited growth"}}, "one_simulated_cycle": {"about": "Cycle 4 of rev-vdW-DF2's simulation at 375 °C, on each nm². Only the largest amounts are given.", "doses": [{"dose": "Ir(EtCp)(chd)", "gases_given_off_less_taken_up": {"H2(g)": 5.0, "H2O(g)": 3.1, "Ir(EtCp)(chd)(g)": -1.6, "CO2(g)": 1.1, "C6H6(g)": 0.35, "CO(g)": 0.15}, "left_after_its_purge": {"CCHCHC(C)CHC*": 1.2, "CCHCHCHC*": 1.2, "CCHCHC*": 0.47, "C*": 0.33}}, {"dose": "H2O", "gases_given_off_less_taken_up": {"H2(g)": 43, "H2O(g)": -39, "CO2(g)": 17, "CO(g)": 0.038}, "left_after_its_purge": {"O*": 6.3}}]}, "simulated_window_up_to_400_°C": {"rev-vdW-DF2": "350 to 400 °C", "r²SCAN+rVV10": "325 to 400 °C", "optB88-vdW": "350 to 400 °C", "RPBE": "none", "agreement": "The functionals disagree on whether there is one.", "rev-vdW-DF2, if every adsorbate crowds every other": "none", "what the precursor's own deposition leaves of each window if its carbon can also become graphite with no barrier": {"rev-vdW-DF2": "none", "r²SCAN+rVV10": "325 to 375 °C", "optB88-vdW": "none"}, "caveat": "Within rev-vdW-DF2's window, a long dose of the precursor by itself favours solid C. It might go on decomposing on that solid, which the model can't show, so a real window may end far lower.", "solids_within_a_cycle": "At 375 °C rev-vdW-DF2 favours solid C after Ir(EtCp)(chd), by 0.66 eV an atom. The model keeps such atoms on top, for another dose to remove, so a real film may be less pure, or that solid.", "self-limited growth, without the window's other conditions": {"rev-vdW-DF2": "325 to 400 °C", "r²SCAN+rVV10": "325 to 400 °C", "optB88-vdW": "300 to 400 °C", "RPBE": "none"}}}